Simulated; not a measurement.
{"material": "amorphous Al₇₁Si₁₆Ba₈Sr₅ oxide", "nominal_atomic_percent": {"Al": 28.23, "Ba": 3.18, "O": 60.24, "Si": 6.36, "Sr": 1.99}, "how_its_cells_were_made": "The learned potential PET-MAD-S 1.6 cooled 6 melts of about 99 atoms (starting temperature 3300 to 3700 K) at 73 to 81 K/ps, with its pressure corrected to DFT's, to 45% of their starting temperature, and then to 300 K in a few ps. VASP, in r²SCAN+rVV10 without spin, then relaxed each glass's atoms and volume at 0 K. Springs kept the hot anions from pairing. So fast a quench leaves more disorder than a real glass has, and the composition may really crystallise or unmix.", "cell": "Number 2 of 6. One cell's values scatter about the glass's.", "atoms_in_the_cell": {"Al": 28, "Ba": 3, "O": 61, "Si": 7, "Sr": 2}, "structure": {"method": "A learned potential's quench, last relaxed in r²SCAN+rVV10 by our DFT code.", "cubic_cell_side_angstrom": 10.93, "positions_angstrom": {"Al": [[5.46, 8.11, 4.38], [1.91, 5.04, 9.47], [2.24, 2.15, 0.38], [2.19, 4.38, 6.06], [0.47, 6.2, 3.99], [6.83, 8.19, 9.31], [6.36, 4.98, 4.79], [6.65, 4.96, 9.85], [7.69, 3.87, 7.64], [3.54, 6.16, 4.42], [6.58, 9.4, 1.48], [4.23, 3.19, 4.06], [1.42, 2.31, 2.99], [10.47, 5.09, 7.32], [6.53, 3.96, 1.83], [5.56, 1.98, 8.51], [6.55, 2.01, 5.58], [3.76, 1.3, 6.28], [10.32, 6.44, 1.09], [0.09, 1.25, 9.45], [9.95, 9.17, 9.59], [0.47, 2.21, 6.0], [1.17, 10.48, 0.74], [2.7, 9.14, 5.65], [2.32, 2.71, 8.22], [9.72, 9.16, 1.32], [6.34, 10.11, 6.86], [8.85, 0.24, 5.16]], "Ba": [[3.47, 9.87, 9.22], [3.6, 10.56, 2.86], [9.05, 1.6, 1.99]], "O": [[1.86, 5.87, 5.0], [9.65, 9.99, 4.31], [10.18, 5.0, 3.96], [1.28, 1.11, 1.69], [9.74, 0.16, 8.81], [1.44, 9.86, 4.65], [2.3, 8.26, 7.04], [6.14, 3.66, 8.64], [1.85, 6.75, 9.09], [10.0, 1.08, 6.25], [5.79, 1.03, 9.92], [10.41, 10.31, 0.1], [6.77, 3.71, 6.0], [3.35, 5.65, 2.68], [10.14, 2.47, 10.39], [8.26, 2.19, 7.78], [0.23, 9.41, 2.33], [9.09, 6.71, 2.29], [4.9, 1.9, 5.04], [5.85, 9.23, 8.25], [0.76, 1.89, 7.94], [2.56, 5.53, 0.19], [0.46, 8.95, 8.66], [6.4, 9.08, 5.45], [8.76, 5.13, 7.11], [2.62, 9.53, 0.73], [1.58, 0.73, 10.25], [8.23, 9.85, 1.76], [5.68, 3.99, 3.41], [8.15, 10.56, 6.75], [6.25, 8.56, 10.93], [2.33, 2.39, 6.11], [10.23, 4.86, 0.5], [0.89, 6.22, 2.18], [6.03, 5.0, 0.55], [10.78, 7.75, 4.44], [8.5, 8.53, 8.85], [3.07, 2.19, 3.37], [8.15, 4.18, 2.46], [5.66, 8.47, 2.68], [2.52, 4.46, 7.81], [3.67, 10.51, 6.14], [5.67, 10.9, 1.42], [6.42, 6.49, 9.13], [3.84, 1.78, 8.05], [0.25, 2.08, 4.21], [10.06, 7.88, 0.14], [5.31, 6.38, 4.79], [0.01, 4.64, 8.99], [7.7, 1.32, 4.5], [7.78, 5.93, 4.44], [3.76, 4.45, 5.17], [8.34, 4.31, 9.61], [6.56, 2.35, 1.17], [3.62, 8.1, 4.52], [2.16, 3.25, 9.93], [6.02, 0.99, 7.03], [0.4, 4.0, 6.26], [0.01, 6.78, 7.16], [3.93, 1.78, 0.71], [1.66, 3.62, 1.75]], "Si": [[2.13, 5.2, 1.69], [0.11, 9.26, 3.96], [5.47, 1.31, 0.55], [9.87, 4.05, 10.11], [9.02, 0.81, 7.56], [1.13, 7.65, 7.98], [8.8, 5.44, 3.27]], "Sr": [[4.57, 6.99, 0.78], [8.68, 7.57, 6.34]]}}, "density": {"method": "The volume that VASP's r²SCAN+rVV10 gave after the learned potential's quench.", "known_error": "It was 4% from the measured density (root mean square) in 45 oxide glasses and dense films.", "g_per_cm3": 3.2}, "thermal_conductivity": {"method": "Calculated by the harmonic theory of Allen and Feldman, in r²SCAN+rVV10 without spin, by our plane-wave PAW DFT code. That relaxed the cell's atoms again at its volume, to 0.003 eV/Å, and found its force constants by perturbation theory, at 500 eV and Γ. They were interpolated to 4×4×4 wavevectors, with the long-ranged forces of the Born charges. A mode's diffusivity sums its couplings to the others by the heat flux, and we gave that sum's delta function a Gaussian's standard deviation of 1.4 meV, which is four spacings of the lower half of the modes. The modes have Bose–Einstein statistics, and the structure is frozen at every temperature. Anharmonicity, the long free paths of sound waves, any electrons' heat and a film's interfaces are left out.", "known_error": "It usually reads low, and it failed its check on films. For about 55 bulk oxide glasses at room temperature, it gave a median 0.8 of the measured value, and 0.65 to 1.1 for eight in ten. About a quarter of those were measured as diffusivities, which we multiplied by our own heat capacities. For 19 oxide and nitride films the median was 0.8 too, but that range was 0.5 to 1.6, and it predicted the changes between one laboratory's films no better than assuming none. In–Zn and In–Ga–Zn oxides read 0.45 to 0.75, and no oxide of Hf or Zr could be checked. Other temperatures are nearly unchecked, and the cold values can be much lower still, as Si₃N₄'s was at 100 K.", "cautions": ["Some of these results are doubtful; see the notes after them."], "at_300_k_w_per_m_k": 1.06, "along_x_y_and_z_at_300_k_w_per_m_k": [1.03, 1.06, 1.08], "by_temperature_w_per_m_k": {"100 K": 0.485, "150 K": 0.707, "200 K": 0.864, "250 K": 0.976, "300 K": 1.06, "400 K": 1.16, "500 K": 1.22, "600 K": 1.26}, "notes_on_the_results": {"cautions": ["In this cell, some interpolated modes away from Γ are imaginary, and are left out."]}}, "dielectric_response": {"method": "Perturbation theory in r²SCAN+rVV10 by our DFT code, on a shifted 2×2×2 mesh, with the ions' part from the harmonic modes at Γ. One soft mode can dominate that part in a cell.", "known_error": "These weren't themselves checked against measurements. In 356 oxide cells both constants were a median 2% above those of a method in VASP, whose static constant erred by about 25% against measured oxides. That one was 1.6 to 1.8 times too high for five of nine films with much La or Zr, and only 0.4 to 0.6 of the four highest measured constants, those of Nb₂O₅, SrTa₂O₆, LaLuO₃ and a bismuth borate.", "electronic_dielectric_constant": 2.66, "static_dielectric_constant": 12.0, "mean_born_charges_e": {"Al": 2.67, "Ba": 2.62, "O": -1.79, "Si": 3.09, "Sr": 2.49}}, "run_times": ["r²SCAN+rVV10 relaxation, perturbation theory with a field and Allen–Feldman sums in our DFT code (101 atoms): 460 s on 16 vCPUs (AMD EPYC)."]}